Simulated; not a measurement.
{"molecule": "Cu(thd)", "what": "The cross section and rate for the ionisation of (2,2,6,6-tetramethyl-3,5-heptanedionato)copper by electrons, with its polarisability, in the gas", "formula": "C11H19CuO2", "ligands": {"thd": "2,2,6,6-tetramethyl-3,5-heptanedionato"}, "about": "Each species is calculated as one molecule in vacuum, in its lowest form found. Molecules are chosen to fill series, and some have never been made.", "series": ["The ions of M(thd), in the gas", "The ions of CuX, in the gas"], "method": {"structure": "The lowest form found of the neutral, a singlet, from starts that the learned potential OrbMol-v2 proposed. It was relaxed in ωB97X-D3(BJ), in PySCF.", "cross_section": "The binary-encounter-Bethe (BEB) model of Kim and Rudd (Phys. Rev. A 50, 3954), a formula with no fitted constant, on the binding and kinetic energies of Hartree–Fock orbitals from PySCF 2.15.1. Those are in def2-TZVP. The level with the largest share (92%) of the orbital that ωB97X-D3(BJ)'s ion lacks is moved to ωB97M-V's vertical ionisation energy, as is any that lies above that, and the others keep Hartree–Fock's energies, which are often too deep. The rates depend strongly on those levels, so they're rougher than the peak. It's the total over all the ions that a collision gives, but leaves out excitation followed by autoionisation. Orbitals of like energies are listed together. Atoms beyond Ne have that basis uncontracted, and SBKJC core potentials, after Huo and Kim (Chem. Phys. Lett. 319, 576). Ionisation from those cores is left out.", "on_G₀W₀'s_levels": "The same sum, on ωB97X-D3(BJ)'s orbitals in that basis, with their binding energies from PySCF's G₀W₀ (density-fitted, by analytic continuation), and with no level moved. Each estimates a band of the photoelectron spectrum, without spin–orbit coupling, though beyond about 20 eV a real band often breaks up into satellites. Levels that DFT puts deeper than 40 eV only keep DFT's energies, and are marked so. A level's make-up is Löwdin's, in the free atoms' orbitals.", "dipole_and_polarisability": "ωB97M-V without its VV10 term, in PySCF, with all electrons in x2c-TZVPPall and diffuse functions. The polarisability is the electronic part alone, from the dipole in small static fields."}, "checks_against_measurements": ["On 1 measured peak cross section of a transition metal's compound, BEB on Hartree–Fock's levels is off by 0.30 Å² (2.0%), but that is too few to judge. BEB on G₀W₀'s levels is off by 9.7%.", "The rates, and the cross sections away from the peak, aren't checked.", "On 23 measured first photoelectron bands of transition metals' compounds (mostly closed shells), G₀W₀ is off by a mean of 0.25 eV (2.6%) and at most 0.7 eV, which passes the limit of 5% that was set beforehand. Their deeper levels aren't checked.", "On 16 measured polarisabilities (of hydrides, halides, three metallocenes and OsO4), ωB97M-V is off by a mean of 0.31 Å³ (3.6%), which passes the limit of 6% that was set beforehand, as do its trends. It had no case like this one, so this counts as unchecked."], "doubts": ["Some of these results are doubtful; see the notes after them."], "vertical_ionisation_energy_eV": {"ωB97M-V": 7.89, "PBE0-D3(BJ)": 7.54, "r²SCAN-D4": 7.23, "B2GP-PLYP-D3(BJ)": 8.64}, "Hartree–Fock_orbitals_[binding_eV,kinetic_eV,electrons]": [[8.7, 39.1, 2], [9.9, 118.7, 2, "moved to the ionisation energy"], [11.5, 129.2, 2], [12.0, 140.5, 2], [12.3, 90.7, 4], [12.3, 142.3, 2], [12.7, 115.8, 2], [12.8, 82.7, 2], [12.8, 92.6, 2], [12.9, 168.4, 4], [13.6, 54.3, 2], [13.8, 33.3, 2], [13.8, 44.8, 2], [14.0, 71.9, 2], [14.1, 48.1, 2], [14.4, 40.7, 2], [14.6, 78.4, 2], [14.7, 42.1, 2], [15.2, 46.0, 2], [15.4, 39.5, 4], [15.8, 29.0, 2], [16.2, 28.2, 6], [17.1, 38.7, 2], [17.9, 56.0, 2], [18.2, 32.1, 2], [18.9, 56.1, 2], [19.6, 41.3, 2], [21.8, 38.7, 2], [23.7, 45.0, 2], [25.2, 35.0, 8], [27.4, 42.0, 2], [29.9, 37.4, 4], [36.9, 69.6, 4], [91.3, 137.0, 6], [139.9, 72.0, 2], [305.7, 435.9, 22], [558.6, 794.4, 4]], "BEB_cross_section_Å²": {"8 eV": 0.00868, "10 eV": 0.395, "12 eV": 0.909, "15 eV": 2.69, "20 eV": 8.26, "30 eV": 17.6, "50 eV": 26.8, "70 eV": 29.7, "100 eV": 30.2, "200 eV": 25.7, "500 eV": 16.1, "1000 eV": 10.0}, "its_peak": {"eV": 89, "Å²": 30.3}, "BEB_rate_coefficient_for_Maxwellian_electrons_m³_per_s": {"kT = 2 eV": {"value": 6e-16, "with_the_methods'_highest_and_lowest_ionisation_energies": [5.3e-16, 7e-16]}, "kT = 3 eV": {"value": 4.5e-15, "with_the_methods'_highest_and_lowest_ionisation_energies": [4.3e-15, 4.9e-15]}, "kT = 5 eV": {"value": 3.1e-14, "with_the_methods'_highest_and_lowest_ionisation_energies": [3e-14, 3.2e-14]}, "kT = 10 eV": {"value": 1.8e-13, "with_the_methods'_highest_and_lowest_ionisation_energies": [1.7e-13, 1.8e-13]}}, "on_G₀W₀'s_levels": {"G₀W₀_levels_[binding_eV,kinetic_eV,electrons,make-up]": [[7.9, 174.3, 2, "50% Cu 3d, 36% O 2p"], [8.3, 51.7, 2, "58% C 2p, 36% O 2p"], [9.1, 223.5, 2, "83% Cu 3d"], [9.3, 238.0, 2, "87% Cu 3d"], [9.6, 239.6, 4, "90% Cu 3d"], [10.4, 114.7, 2, "46% C 2p, 34% Cu 3d"], [10.7, 83.0, 2, "42% O 2p, 28% C 2p"], [11.6, 44.0, 4, "68% C 2p, 20% H 1s"], [11.7, 39.1, 4, "71% C 2p, 20% H 1s"], [12.6, 41.7, 4, "51% C 2p, 29% H 1s"], [12.7, 59.5, 2, "36% C 2p, 34% O 2p"], [13.0, 30.1, 2, "57% C 2p, 40% H 1s"], [13.0, 36.0, 4, "51% C 2p, 32% H 1s"], [13.5, 30.6, 2, "59% C 2p, 35% H 1s"], [13.6, 35.4, 2, "50% C 2p, 30% H 1s"], [14.1, 36.0, 6, "52% C 2p, 23% H 1s"], [14.7, 30.3, 2, "65% C 2p, 26% H 1s"], [15.0, 28.4, 6, "66% C 2p, 23% H 1s"], [15.6, 40.8, 2, "48% C 2p, 29% O 2p"], [16.0, 48.9, 2, "46% C 2p, 33% O 2p"], [16.5, 31.5, 2, "61% C 2p"], [16.7, 54.8, 2, "40% O 2p, 22% C 2p"], [17.5, 41.5, 2, "51% C 2p, 23% C 2s"], [19.2, 39.1, 2, "43% C 2p, 27% C 2s"], [20.6, 45.5, 2, "41% C 2p, 32% C 2s"], [22.2, 36.0, 8, "48% C 2s, 32% H 1s"], [23.3, 42.8, 2, "50% C 2s, 33% C 2p"], [25.6, 38.2, 4, "60% C 2s"], [31.1, 70.1, 4, "57% O 2s"], [78.2, 136.8, 6, "100% Cu 3p", "DFT's"], [122.0, 71.8, 2, "100% Cu 3s", "DFT's"], [279.8, 435.5, 22, "99% C 1s", "DFT's"], [522.6, 793.8, 4, "100% O 1s", "DFT's"]], "BEB_cross_section_Å²": {"8 eV": 0.00295, "10 eV": 0.456, "12 eV": 1.39, "15 eV": 4.77, "20 eV": 12.6, "30 eV": 24.2, "50 eV": 34.2, "70 eV": 36.8, "100 eV": 36.5, "200 eV": 30.2, "500 eV": 18.5, "1000 eV": 11.5}, "its_peak": {"eV": 80, "Å²": 37.0}, "BEB_rate_coefficient_for_Maxwellian_electrons_m³_per_s": {"kT = 2 eV": 9.2e-16, "kT = 3 eV": 7.1e-15, "kT = 5 eV": 4.6e-14, "kT = 10 eV": 2.4e-13}, "agreement": "Its first level, at 7.95 eV, is 1% above ωB97M-V's vertical ionisation energy. Its peak is 22% above that on Hartree–Fock's levels, and its rate at kT = 3 eV is 55% above theirs."}, "in_ωB97M-V": {"dipole_moment_D": 0.27, "mean_polarisability_Å³": 24.7}, "atoms_in_ωB97X-D3(BJ)_Å": "Cu 0.000 0.000 0.000; C 4.427 1.258 0.219; C 4.108 -0.240 0.065; C 4.335 -0.671 -1.396; C 5.042 -1.047 0.975; C 2.605 -0.427 0.369; O 1.849 0.265 -0.393; C 2.199 -1.303 1.407; C 0.910 -1.658 1.878; C 0.768 -2.665 3.040; C -0.050 -3.859 2.513; C 2.101 -3.180 3.597; C -0.009 -1.962 4.168; O -0.212 -1.233 1.442; H 5.482 1.446 -0.037; H 4.263 1.590 1.257; H 3.792 1.863 -0.442; H 4.104 -1.740 -1.531; H 3.699 -0.091 -2.078; H 5.389 -0.512 -1.676; H 6.087 -0.849 0.688; H 4.872 -2.131 0.883; H 4.929 -0.765 2.033; H 3.015 -1.787 1.927; H 0.484 -4.372 1.697; H -1.025 -3.525 2.131; H -0.219 -4.587 3.322; H 1.901 -3.885 4.419; H 2.720 -2.365 4.001; H 2.686 -3.717 2.834; H 0.556 -1.098 4.556; H -0.983 -1.604 3.807; H -0.178 -2.662 5.002", "notes_on_the_results": {"doubts": ["The double hybrid lies 0.75 eV outside the other functionals' range for the vertical ionisation energy. Either side may be wrong, as where one determinant describes a species badly."]}, "run_times": ["ωB97X-D3(BJ) relaxations of a neutral species, with its vibrations, and its single points in four functionals and with spin–orbit coupling, and its ions at that structure, its Hartree–Fock orbitals and its dipole in small fields, in PySCF (33 atoms): 3,075 s on 16 vCPUs (AMD EPYC).", "ωB97X-D3(BJ) single points of a neutral and its cation, with the neutral's Hartree–Fock orbitals and G0W0 levels, in PySCF (33 atoms): 812 s on 32 vCPUs (Intel Xeon)."]}